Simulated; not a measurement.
{"formula": "Li2TiGeO5", "space_group": "P4/nmm", "property": "relaxed structure and ground state", "method": {"name": "PBE", "program": "dft", "in_general": "The crystal is relaxed with density functional theory in a plane-wave PAW code, using PBE, a GGA functional, with spin. DFT starts from a learned potential's guess (PET-MAD or PET-OMat) where that lies near the starting structure, and from the starting structure too where the guess goes far. A few collinear magnetic orders are tried wherever a moment survives, and the relaxation keeps the starting symmetry unless such an order lowers it. All this is at 0 K, for perfectly ordered crystals, without zero-point energy, spin–orbit coupling, a Hubbard U or long-range dispersion forces."}, "structure": {"origin_choice": 2, "cell": {"a": 6.653, "c": 4.537}, "sites": [["Li", "4d", 0, 0, 0], ["Ti", "2c", 0.25, 0.25, 0.3947], ["Ge", "2b", 0.75, 0.25, 0.5], ["O", "2c", 0.25, 0.25, 0.7707], ["O", "8i", 0.25, 0.5362, 0.2669]], "relaxed_in": "PBE", "starting_structure": "a calculated one from the Materials Project", "before_relaxation": {"space_group": "P4/nmm", "origin_choice": 2, "cell": {"a": 6.659, "c": 4.553}, "sites": [["Li", "4d", 0, 0, 0], ["Ti", "2c", 0.25, 0.25, 0.3956], ["Ge", "2b", 0.75, 0.25, 0.5], ["O", "2c", 0.25, 0.25, 0.7726], ["O", "8i", 0.25, 0.5364, 0.2685]]}}, "values": {"volume_Å3_per_atom": 11.16, "density_g_per_cm3": 3.55, "formation_energy_eV_per_atom": -2.326, "band_gap_eV": 3.57, "least_direct_gap_eV": 3.79, "magnetic_order": "none"}, "notes_on_the_results": {"notes": ["Relaxed Li₂TiGeO₅: space group P4/nmm, 18 atoms in the primitive cell, 11.16 Å³ per atom, 3.55 g/cm³", "Neighbours: Li has 6 O (4 at 2.07 and 2 at 2.57 Å) [LiO₆ octahedron, uneven bonds, angles 78 to 102°]. Ti has 5 O (1 at 1.71 and 4 at 1.99 Å) [TiO₅ square pyramid]. Ge has 4 O at 1.77 Å [GeO₄ tetrahedron]. O1 has 1 Ti at 1.71 Å and 4 Li at 2.57 Å. O2 has 1 Ge at 1.77 Å, 1 Ti at 1.99 Å and 2 Li at 2.07 Å. The shortest Li–Ti distance is 2.96 Å, Li–Ge 3.27 Å, Li–Li 3.33 Å and Ti–Ge 3.36 Å.", "Formation energy: −2.326 eV per atom, from bcc Li (space group Im-3m), hcp Ti (space group P6_3/mmc), Ge (space group Fd-3m) and O₂ molecules.", "Magnetism: no moments survive from a start with parallel spins.", "Band gap (PBE): 3.57 eV, indirect, from Γ to M. The least direct gap is 3.79 eV, at Γ."]}, "run_times": {"this_calculation": ["PBE single point, 2 runs (18 atoms): 10 s (48 k-points, spin-polarised) and 12 s (180 k-points) on 4 vCPUs (Intel Xeon).", "PBE relaxation (18 atoms, 48 k-points, 7 steps): 11 s on 4 vCPUs (Intel Xeon).", "PBE single point with band energies, 2 runs (18 atoms, 48 k-points): 7 s (bands at 11 k-points) and 11 s (bands at 54 k-points) on 4 vCPUs (Intel Xeon).", "Together these used 3.4 vCPU-minutes."]}}